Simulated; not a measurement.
{"material": "A free film of polar orthorhombic (Pca2₁) HfO2 with (011) faces, 8 layers of cations thick, with its lattice free, with 1 × (OH⁻ added on the polarisation's positive face and H⁺ added on its negative one) in the cell", "series": ["A free film of polar orthorhombic (Pca2₁) HfO2 with (011) faces, 8 layers of cations thick, with 1 × (OH⁻ added on the polarisation's positive face and H⁺ added on its negative one) in the cell. What changes is the strain.", "A free film of polar orthorhombic (Pca2₁) HfO2 with (011) faces, 8 layers of cations thick, with its lattice free. What changes is what cancels the polarisation's bound charge.", "A free film of a compound in the phase polar orthorhombic (Pca2₁) with (011) faces, 8 layers of cations thick, with its lattice free, with 1 × (OH⁻ added on the polarisation's positive face and H⁺ added on its negative one) in the cell. What changes is the compound."], "method": "Plane-wave PAW DFT in VASP 6.6.1, with static nuclei and a 600 eV cutoff, on a neutral periodic film of Hf16O33H2 with 14 Å of vacuum and a dipole correction. It was cut from the crystal's r²SCAN+rVV10 structure (indexed on a cell of 5.225, 5.015 and 5.038 Å at 90.0°, 90.0° and 90.0°), with a face of 5.225 × 7.108 Å at 90.0°. Energies are on a 2×1 k-mesh that is shifted off Γ. Levels are on a 2×2 one with Γ, which can miss a band's edge, and so are HSE06's energies, as differences from r²SCAN+rVV10's. One-shot HSE06 is HSE06's energy and levels on r²SCAN+rVV10's orbitals, without self-consistency. There is no vibrational energy, substrate or electrode. It began as the film that was found at that lattice with the help of the learned potential PET-MAD, whose search is in its own record, and r²SCAN+rVV10 then relaxed its atoms and its face's cell, with steps from PET-MAD. Areas are those before that, and its bonds are compared with the crystal's with that strain undone. Every atom was free, with no symmetry. The other functionals' values are single points on that structure and on its crystal's. By our own marks, a film keeps its phase if at most a twentieth of its middle layers' bonds break, as few are new, and as vectors they lie within 0.35 Å of the crystal's on average. A bond that moves by over 1.2 Å counts as broken.", "known_errors": ["We have no measured energy for this sort of ending.", "The crystals' ionisation energies in HSE06, one-shot or self-consistent, against 9 from photoemission on oxides and GaN: 7% off on average (our mark is 10%), and 3 are too large in size; the changes between them are 71% off (mark 50%), and 24 of 27 go the right way. This missed our marks.", "A search with twice the effort, from another seed, found a lower form, by over 0.02 J/m², in 3 of 34 films with an ending or moved ions that keep their phase. The largest gain was 0.09 J/m², or 8% of their mean surface energy.", "The records give the forms so found, but a film with no such start may have missed as much.", "With hydrogen on the faces, the levels depend on which of several nearly tied arrangements is lowest. In 33 of our first 94 watered films with several forms, those within 0.1 eV of each other differed by over 0.5 eV in the vacuum's step, and by up to 1.9 eV, or 30% of an ionisation energy.", "In PBEsol, Quantum ESPRESSO's energies for each area differ from VASP's by 1.1% on average, in 82 of our bare films.", "On average over the 348 of our bare HfO2 films that had both, one-shot HSE06 differs from self-consistent HSE06 by 0.3% in the energy for each area, +0.05 eV (+0.6%) in the ionisation energy and +0.13 eV (+2.5%) in the gap.", "Another code, our DFT code, with its own PAW files, puts the polar, antipolar and tetragonal crystals' r²SCAN+rVV10 energies over the monoclinic's within 2.1 meV per cation of VASP's, and within 3.5%."], "doubts": ["Some of these results are doubtful; see the notes after them."], "thickness_at_the_crystal's_density_nm": 1.42, "r²SCAN+rVV10_phase": "Of the 81 bonds that its middle has as cut, it has broken 0, and it has made 1 new. As vectors they lie 0.12 Å from the crystal's. The coordination there is 6.7. So it keeps its phase.", "energies": {"about": "The film's energy over that of its crystal and the gases, for the area of its two faces, so it's their mean. The cell takes up 1 H2O, as free molecules at 0 K.", "surface_energy_J_per_m2": {"r²SCAN+rVV10": 1.428, "r²SCAN": 1.208, "PBEsol": 1.104, "LDA": 1.237, "one-shot HSE06": 1.101, "HSE06": 1.097, "spread_as_percent_of_the_main_value": 23}, "the_compound's_usual_phase": "monoclinic (P2₁/c)", "the_film's_energy_over_that_phase's_crystal_and_the_gases_meV_per_cation": {"r²SCAN+rVV10": 458.5, "r²SCAN": 411.7, "PBEsol": 380.0, "LDA": 406.9, "one-shot HSE06": 390.9, "HSE06": 390.2}, "its_own_crystal's_part_of_that_meV_per_cation": {"r²SCAN+rVV10": 44.8, "r²SCAN": 61.7, "PBEsol": 60.0, "LDA": 48.6, "one-shot HSE06": 71.9, "HSE06": 72.4}, "energy_of_the_change_from_the_bare_film_eV": {"for": "each pair of charges", "r²SCAN+rVV10": 0.028, "r²SCAN": 0.293, "PBEsol": 0.472, "LDA": 0.095, "one-shot HSE06": 0.606, "HSE06": 0.625, "methods_agree_on_the_sign": "too close to tell"}}, "r²SCAN+rVV10_stress": {"principal_strains_percent": [0.67, -2.28], "energy_gained_by_freeing_the_lattice_meV_per_cation": 13.3}, "r²SCAN+rVV10_polarisation": {"the_crystal's_bound_charge_by_formal_charges": "0.91 e on each face of the cell (39 μC/cm²), positive on the bottom", "opposite_charge_of_the_moved_ions_e": 1, "cations'_mean_shift_against_the_anions_along_x_y_and_the_normal_A": {"in_the_crystal": [0.0, 0.204, -0.203], "in_the_film's_middle": [0.005, 0.228, -0.223]}, "about_that_shift": "The film's is the crystal's, plus the mean change in each middle cation's offset from the centre of the 8 anions that are its nearest in the unstrained crystal.", "that_shift_in_the_middle_along_the_crystal's_as_percent_of_it": 111}, "levels_eV": {"the_top's_vacuum_over_the_bottom's": {"r²SCAN+rVV10": -1.02, "r²SCAN": -1.03, "PBEsol": -0.9, "LDA": -0.84, "HSE06": -1.18}, "about_the_edges": "Against the vacuum beside each face. The film's own edges are its last filled and first empty levels, wherever in the film they lie. The crystal's edges are those of the bulk, placed by the mean potential at the middle layers' cations, so they leave out surface states and confinement.", "the_film's_own_edges": {"r²SCAN+rVV10": {"top": {"ionisation_energy": 6.08, "electron_affinity": 1.64}, "bottom": {"ionisation_energy": 7.1, "electron_affinity": 2.66}, "gap": 4.44}, "one-shot HSE06": {"top": {"ionisation_energy": 6.83, "electron_affinity": 1.19}, "bottom": {"ionisation_energy": 7.85, "electron_affinity": 2.21}, "gap": 5.64}, "HSE06": {"top": {"ionisation_energy": 6.69, "electron_affinity": 1.32}, "bottom": {"ionisation_energy": 7.87, "electron_affinity": 2.5}, "gap": 5.37}}, "the_crystal's_edges": {"r²SCAN+rVV10": {"top": {"ionisation_energy": 6.36, "electron_affinity": 1.36}, "bottom": {"ionisation_energy": 7.38, "electron_affinity": 2.38}, "gap": 5.01}, "one-shot HSE06": {"top": {"ionisation_energy": 7.12, "electron_affinity": 0.85}, "bottom": {"ionisation_energy": 8.14, "electron_affinity": 1.87}, "gap": 6.27}, "HSE06": {"top": {"ionisation_energy": 7.03, "electron_affinity": 0.86}, "bottom": {"ionisation_energy": 8.21, "electron_affinity": 2.03}, "gap": 6.18}}}, "r²SCAN+rVV10_structure": {"about": "Coordinations are Hoppe's effective ones, with their weighted bond lengths. An anion's charge is Bader's, with its hydrogens'. A face's anions are those down to 1.2 Å under its outer layer of cations.", "space_group_within_0.05_A": "P1", "its_cut_leaves_two_like_faces": false, "the_crystal": {"coordination": 6.8, "bond_A": 2.131, "bader_charge_e": 2.66, "anions": ["4 O on 3 cations at 2.10 Å, -1.32 e", "4 O on 4 cations at 2.17 Å, -1.34 e"]}, "layers_of_cations_from_the_top": {"coordination": [5.3, 6.8, 6.7, 6.7, 6.7, 6.8, 6.5, 5.6], "bond_A": [2.074, 2.133, 2.125, 2.125, 2.126, 2.132, 2.122, 2.069], "bader_charge_e": [2.61, 2.67, 2.65, 2.66, 2.65, 2.65, 2.64, 2.6]}, "spacings_between_them_A": [1.62, 1.871, 1.756, 1.831, 1.741, 1.984, 1.384], "their_changes_from_the_crystal's_percent": [-8.8, 5.3, -1.2, 3.0, -2.0, 11.7, -22.1], "each_face's_anions_and_any_foreign_ones_inside": {"top": ["1 O on 2 cations at 2.03 Å, -1.30 e", "3 O on 3 cations at 2.10 Å, -1.31 e", "1 OH on 2 cations at 2.19 Å, -0.71 e"], "bottom": ["1 O on 2 cations at 1.98 Å, -1.26 e", "3 O on 3 cations at 2.08 Å, -1.29 e", "1 OH on 1 cation at 1.93 Å, -0.63 e"]}, "cell_A": [[5.26, -0.006, 0.0], [-0.008, 6.947, 0.0], [0.0, 0.0, 29.8]], "fractional_positions": {"H": "0.0094 0.9086 0.7652; 0.0579 0.8544 0.2348", "O": "0.4047 0.9736 0.7652; 0.2722 0.5005 0.7476; 0.8790 0.8801 0.7433; 0.7398 0.4555 0.7383; 0.1291 0.2091 0.7027; 0.2346 0.7560 0.6861; 0.6301 0.1382 0.6835; 0.7291 0.7159 0.6757; 0.3614 0.4624 0.6448; 0.8667 0.3952 0.6272; 0.2615 0.0070 0.6254; 0.7613 0.9624 0.6143; 0.1269 0.7149 0.5840; 0.2346 0.2601 0.5653; 0.6248 0.6401 0.5650; 0.7351 0.2162 0.5555; 0.3731 0.9627 0.5256; 0.2647 0.5147 0.5050; 0.8778 0.8886 0.5042; 0.7584 0.4679 0.4957; 0.1274 0.2158 0.4661; 0.6125 0.1243 0.4463; 0.2429 0.7673 0.4431; 0.7411 0.7162 0.4330; 0.8607 0.3602 0.3954; 0.3118 0.4705 0.3934; 0.2488 0.0254 0.3818; 0.7499 0.9720 0.3702; 0.6718 0.6056 0.3361; 0.1725 0.7366 0.3320; 0.2605 0.2579 0.3171; 0.7740 0.2435 0.3146; 0.9914 0.9435 0.2561", "Hf": "0.4578 0.2349 0.7377; 0.5194 0.7215 0.7353; 0.0180 0.4919 0.6890; 0.9648 0.9730 0.6753; 0.4625 0.7385 0.6216; 0.5311 0.2308 0.6172; 0.0307 0.9943 0.5616; 0.9615 0.4777 0.5593; 0.4671 0.2411 0.5022; 0.5371 0.7354 0.4959; 0.0335 0.5043 0.4467; 0.9588 0.9918 0.4344; 0.4661 0.7538 0.3791; 0.5294 0.2373 0.3689; 0.0060 0.4715 0.3369; 0.0266 0.0194 0.3182"}}, "notes_on_the_results": {"doubts": ["The bare film leaves this phase, so the energy of the change from it includes that, and is only rough. "]}, "run_times": ["a crystal's r²SCAN+rVV10 relaxation in VASP, with steps from PET-MAD, 6 runs (12 atoms): 264 to 519 s each on 8 vCPUs (AMD EPYC).", "a search of the faces with the learned potential PET-MAD, 5 runs (48 to 51 atoms): 299 to 459 s each on 16 vCPUs (AMD EPYC, Intel Xeon).", "a film's r²SCAN+rVV10 relaxation in VASP, with steps from PET-MAD, 13 runs (48 to 51 atoms): 401 to 2,194 s each on 16 vCPUs (AMD EPYC, Intel Xeon).", "relaxations with the learned potential PET-MAD, 4 runs (48 to 51 atoms): 28 to 146 s each on 8 vCPUs (AMD EPYC, Intel Xeon).", "a film's single points in VASP, in r²SCAN+rVV10, r²SCAN, PBEsol and the LDA, with Bader's charges by critic2, 2 runs (48 to 51 atoms): 528 to 588 s each on 16 vCPUs (AMD EPYC, Intel Xeon).", "a film's one-shot HSE06 single point in VASP, after one in r²SCAN+rVV10, 2 runs (48 to 51 atoms): 678 to 729 s each on 16 vCPUs (AMD EPYC).", "a film's HSE06 single point in VASP, after one in r²SCAN+rVV10, 2 runs (48 to 51 atoms): 4,738 to 6,851 s each on 32 vCPUs (AMD EPYC).", "a crystal's single points in VASP, in r²SCAN+rVV10, r²SCAN, PBEsol and the LDA, with Bader's charges by critic2, 2 runs (12 atoms): 138 to 257 s each on 8 vCPUs (AMD EPYC, Intel Xeon).", "a crystal's one-shot HSE06 single point in VASP, after one in r²SCAN+rVV10, 3 runs (12 atoms): 124 to 135 s each on 8 vCPUs (AMD EPYC, Intel Xeon).", "a crystal's HSE06 single point in VASP, after one in r²SCAN+rVV10, 3 runs (12 atoms): 583 to 711 s each on 32 vCPUs (AMD EPYC).", "a crystal's r²SCAN+rVV10 relaxation in VASP, with steps from PET-MAD, 3 runs (12 to 24 atoms): 415 to 482 s each on 16 vCPUs (AMD EPYC).", "a crystal's single points in VASP, in r²SCAN+rVV10, r²SCAN, PBEsol and the LDA, with Bader's charges by critic2 (12 atoms): 176 s on 16 vCPUs (AMD EPYC).", "a film's r²SCAN+rVV10 single point in VASP, as a triplet (48 atoms): 1,433 s on 16 vCPUs (AMD EPYC).", "a molecule's r²SCAN+rVV10 relaxation in VASP, and its single points in the other functionals (3 atoms): 457 s on 16 vCPUs (AMD EPYC)."]}